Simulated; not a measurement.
{"formula": "ZrRh3Ga2", "space_group": "P-3m1", "property": "orbital make-up of the electronic states", "method": {"name": "r²SCAN, with Löwdin's projections of the states", "program": "our DFT code", "known_error": "In our tests on 61 crystals, our DFT code and VASP agreed within 0.05 eV on a centre and 1 point on a share nine times in ten, but another choice of orbitals often changes a share by 10 to 60% of itself, and typically moves a centre by 0.1 eV, or by 0.3 for an early metal's d and 0.7 for a metal's p."}, "notes": ["Our DFT code projects the states on free atoms' orbitals, made orthogonal by Löwdin's method, and our own script averages over energy, so counts and shares are approximate.", "A shell's centre is the mean energy of the middle 80% of its filled states, over all its element's atoms, and its marks are the means around their 10% and 90% points. Its count includes its share of the bonds, so a formally empty shell has one too.", "Energies are from the Fermi level, and states are counted down to −12 eV, or −17 for Zr 4d, Ga 4s and Ga 4p. A shell may have gaps between its marks, so its centre is a mean and needn't be a level. Weight in a distant band can pull a mark far out, and the centre too.", "Densities of states are of both spins, and are converged to about 5%, except beside narrow peaks and in dips. Those at the Fermi level are averaged over about 0.1 eV, so beside a steep edge they take in its tail.", "The rest of the states lies in shells that aren't named, such as most elements' outer s, or in no orbital, as between the atoms. Most metals' empty p shells aren't projected on, so their neighbours' counts and shares take in part of that weight."], "values": {"filled_shells": {"Zr 4d": {"electrons_per_atom": 2.9, "centre_eV": -3.64, "lower_mark_eV": -6.4, "upper_mark_eV": -1.0}, "Rh 4d": {"electrons_per_atom": 8.4, "centre_eV": -3.27, "lower_mark_eV": -5.2, "upper_mark_eV": -1.6}, "Ga 4s": {"electrons_per_atom": 1.1, "centre_eV": -7.91, "lower_mark_eV": -9.6, "upper_mark_eV": -3.5}, "Ga 4p": {"electrons_per_atom": 2.2, "centre_eV": -4.21, "lower_mark_eV": -7.2, "upper_mark_eV": -1.4}}, "states_at_the_fermi_level_per_eV_per_atom": 0.62, "mean_states_per_eV_per_atom_in_ranges_from_the_fermi_level": {"−1.5 to 0 eV": 0.32, "−0.3 to 0 eV": 0.45, "0 to 0.3 eV": 0.75, "0 to 1.5 eV": 0.59}, "shares_at_the_fermi_level_percent": {"Rh 4d": 58, "Ga 4p": 19, "Zr 4d": 16, "Ga 4s": 1, "the rest": 7}, "states_at_the_fermi_level_per_eV_per_atom_of_its_element": {"Zr 4d": 0.58, "Rh 4d": 0.72, "Ga 4s": 0.015, "Ga 4p": 0.34}}, "structure": {"cell": {"a": 4.375, "c": 10.782}, "sites": [["Zr", "2d", "1/3", "2/3", 0.1736], ["Rh", "2c", 0, 0, 0.268], ["Rh", "2d", "1/3", "2/3", 0.425], ["Rh", "2d", "1/3", "2/3", 0.9188], ["Ga", "1a", 0, 0, 0], ["Ga", "1b", 0, 0, 0.5], ["Ga", "2d", "1/3", "2/3", 0.6658]], "relaxed_in": "r²SCAN", "starting_structure": "a calculated one from the Alexandria database"}, "ground_state": {"method": "r²SCAN", "program": "our DFT code", "energy_above_hull_meV_per_atom": 31, "magnetic_order": "none"}, "notes_on_the_results": {"notes": ["Within 1.5 eV of the Fermi level the density of states, per eV and atom and averaged over about 0.1 eV, is highest (0.86) at +0.15 eV. It stays above half of that from −0.18 to +1.48 eV. Within 1.5 eV of the Fermi level it is lowest (0.16) at −0.65 eV."]}, "run_times": {"this_property": ["Our DFT code, r²SCAN single point with density of states (12 atoms, 324 k-points, 1,734-point k-mesh for the density of states): 29 s on 16 vCPUs (AMD EPYC)."]}}